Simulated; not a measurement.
{"formula": "AgSbSeS", "space_group": "P4/mmm", "property": "band gap", "method": {"name": "HSE06, without phonons or spin–orbit coupling, but for the values that name the coupling", "program": "dft", "known_error": "In our tests HSE06 closed several narrow gaps, of up to 0.3 eV, and an optical one of 0.75 eV. A zero can also be false where the real crystal has a lower symmetry."}, "notes": ["The calculation keeps the crystal's symmetry, so it could miss a gap that needs orbitals or charges to order, or atoms to pair.", "The remaining notes are on the crystal's structure and ground state.", "r²SCAN puts Cu's and Ag's filled d levels too high, so such a compound's gap is typically 0.6 to 1.1 eV too narrow, and can close."], "structure": {"cell": {"a": 3.943, "c": 5.699}, "sites": [["Ag", "1a", 0, 0, 0], ["Sb", "1d", 0.5, 0.5, 0.5], ["Se", "1c", 0.5, 0.5, 0], ["S", "1b", 0, 0, 0.5]], "relaxed_in": "r²SCAN", "starting_structure": "a calculated one from the Alexandria database"}, "values": {"band_gap_eV": 0.0, "band_gap_with_spin_orbit_eV": 0.0}, "ground_state": {"method": "r²SCAN", "program": "dft", "energy_above_hull_meV_per_atom": 116, "band_gap_eV": 0.0, "band_gap_with_spin_orbit_eV": 0.0, "magnetic_order": "none"}, "notes_on_the_results": {"notes": ["The valence and conduction bands overlap, by at least 0.47 eV.", "When HSE06 is made self-consistent with spin–orbit coupling, any gap is still under 0.05 eV."]}, "run_times": {"this_property": ["HSE06 single point with band energies (4 atoms, 245 k-points, bands at 14 k-points): 15 s on 16 vCPUs (Intel Xeon).", "HSE06 single point (4 atoms, 245 k-points): 13 s on 16 vCPUs (Intel Xeon).", "HSE06+SOC single point with band energies (4 atoms, 245 k-points, bands at 5 k-points): 1.9 min on 16 vCPUs (Intel Xeon).", "Together these used 38 vCPU-minutes."]}}